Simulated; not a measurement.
{"series": "The ions of Nb(NtBu)X, in the gas", "what_changes": "the ligand X", "about": "These values are gathered from the members' own records, and the series may have further members that aren't given here. A pair of members is compared in the methods that have both. The methods disagree on it if two put it in opposite orders, each by more than any stated margin, and it's otherwise too close to tell if one is within that margin. Signs are counted likewise. A percentage is null where the mean size is within the margin. Agreement between methods doesn't show that they're right.", "quantities": [{"quantity": "the vertical ionisation energy, in eV", "methods_and_checks": ["Single points in PySCF, in a triple-zeta basis with diffuse functions (quadruple zeta for CCSD(T)), on ωB97X-D3(BJ) structures, with a shared spin–orbit shift and, unless the value is vertical, zero-point energy. A member may never have been made. The check that follows covers only the members that are marked as within it. On 24 measured vertical ionisation energies of transition metals' compounds (d⁰ and d¹⁰ halides and oxides, metallocenes and two carbonyls), ωB97M-V is off by a mean of 0.22 eV (2.3%), which passes the limit of 5% that was set beforehand, as do its trends."], "members": [{"member": "Nb(NtBu)H (X = H)", "ωB97M-V": 6.6, "PBE0-D3(BJ)": 6.66, "r²SCAN-D4": 6.69, "B2GP-PLYP-D3(BJ)": 6.6, "CCSD(T)": 6.59}, {"member": "Nb(NtBu)F (X = F)", "ωB97M-V": 7.03, "PBE0-D3(BJ)": 7.07, "r²SCAN-D4": 7.04, "B2GP-PLYP-D3(BJ)": 7.02, "CCSD(T)": 7.01}, {"member": "Nb(NtBu)Cl (X = Cl)", "ωB97M-V": 7.0, "PBE0-D3(BJ)": 7.01, "r²SCAN-D4": 6.97, "B2GP-PLYP-D3(BJ)": 6.94, "CCSD(T)": 6.95}, {"member": "Nb(NtBu)Br (X = Br)", "ωB97M-V": 6.95, "PBE0-D3(BJ)": 6.93, "r²SCAN-D4": 6.89, "B2GP-PLYP-D3(BJ)": 6.86, "CCSD(T)": 6.87}, {"member": "Nb(NtBu)(NEt2) (X = NEt2, diethylamido)", "note": "The singlet of Nb(NtBu)(NEt2) lies too close to its triplet to be sure of its spin.", "ωB97M-V": 6.12, "PBE0-D3(BJ)": 6.14, "r²SCAN-D4": 6.12, "B2GP-PLYP-D3(BJ)": 6.08}, {"member": "Nb(NtBu)(OH) (X = OH, hydroxo)", "note": "The singlet of Nb(NtBu)(OH) lies too close to its triplet to be sure of its spin.", "ωB97M-V": 6.52, "PBE0-D3(BJ)": 6.53, "r²SCAN-D4": 6.48, "B2GP-PLYP-D3(BJ)": 6.45, "CCSD(T)": 6.46}], "agreement": {"margin": 0.05, "all methods": {"on_each_member's_sign": {"agree": 6, "disagree": 0}, "on_each_pair's_order": {"agree": 13, "disagree": 0, "too_close_to_tell": 2}}, "PBE0-D3(BJ) against ωB97M-V": {"on_each_member's_sign": {"agree": 6, "disagree": 0}, "on_each_pair's_order": {"agree": 13, "disagree": 0, "too_close_to_tell": 2}, "mean_difference": 0.02, "mean_absolute_difference_as_percent_of_the_mean_size": 0.4, "mean_absolute_difference_in_changes_between_members_as_percent_of_their_mean_size": 7.9}, "r²SCAN-D4 against ωB97M-V": {"on_each_member's_sign": {"agree": 6, "disagree": 0}, "on_each_pair's_order": {"agree": 13, "disagree": 0, "too_close_to_tell": 2}, "mean_difference": -0.005, "mean_absolute_difference_as_percent_of_the_mean_size": 0.6, "mean_absolute_difference_in_changes_between_members_as_percent_of_their_mean_size": 14.7}, "B2GP-PLYP-D3(BJ) against ωB97M-V": {"on_each_member's_sign": {"agree": 6, "disagree": 0}, "on_each_pair's_order": {"agree": 13, "disagree": 0, "too_close_to_tell": 2}, "mean_difference": -0.045, "mean_absolute_difference_as_percent_of_the_mean_size": 0.7, "mean_absolute_difference_in_changes_between_members_as_percent_of_their_mean_size": 10.3}, "CCSD(T) against ωB97M-V": {"on_each_member's_sign": {"agree": 5, "disagree": 0}, "on_each_pair's_order": {"agree": 8, "disagree": 0, "too_close_to_tell": 2}, "mean_difference": -0.044, "mean_absolute_difference_as_percent_of_the_mean_size": 0.6, "mean_absolute_difference_in_changes_between_members_as_percent_of_their_mean_size": 12.7}}}, {"quantity": "the adiabatic ionisation energy, in eV", "methods_and_checks": ["Single points in PySCF, in a triple-zeta basis with diffuse functions (quadruple zeta for CCSD(T)), on ωB97X-D3(BJ) structures, with a shared spin–orbit shift and, unless the value is vertical, zero-point energy. A member may never have been made. Each ion has the lowest form that any start reached. Other isomers weren't searched for, and may lie lower. The check that follows covers only the members that are marked as within it. On 23 measured adiabatic ionisation energies of transition metals' compounds (small oxides, carbonyls, Cp compounds and three monofluorides), ωB97M-V is off by a mean of 0.22 eV (2.9%), which passes the limit of 5% that was set beforehand, as do its trends."], "members": [{"member": "Nb(NtBu)H (X = H)", "ωB97M-V": 6.51, "PBE0-D3(BJ)": 6.57, "r²SCAN-D4": 6.62, "B2GP-PLYP-D3(BJ)": 6.46, "CCSD(T)": 6.54}, {"member": "Nb(NtBu)F (X = F)", "ωB97M-V": 6.82, "PBE0-D3(BJ)": 6.82, "r²SCAN-D4": 6.78, "B2GP-PLYP-D3(BJ)": 6.71, "CCSD(T)": 6.79}, {"member": "Nb(NtBu)Cl (X = Cl)", "ωB97M-V": 6.82, "PBE0-D3(BJ)": 6.8, "r²SCAN-D4": 6.78, "B2GP-PLYP-D3(BJ)": 6.69, "CCSD(T)": 6.77}, {"member": "Nb(NtBu)Br (X = Br)", "ωB97M-V": 6.79, "PBE0-D3(BJ)": 6.75, "r²SCAN-D4": 6.73, "B2GP-PLYP-D3(BJ)": 6.63, "CCSD(T)": 6.72}, {"member": "Nb(NtBu)(NEt2) (X = NEt2, diethylamido)", "note": "Nb(NtBu)(NEt2)⁺ has 1 new Nb–C contact at a bonding distance (2.65 Å). So this value isn't comparable with an intact ion's. The singlet of Nb(NtBu)(NEt2) lies too close to its triplet to be sure of its spin.", "ωB97M-V": 5.33, "PBE0-D3(BJ)": 5.28, "r²SCAN-D4": 5.26, "B2GP-PLYP-D3(BJ)": 5.09}, {"member": "Nb(NtBu)(OH) (X = OH, hydroxo)", "note": "The singlet of Nb(NtBu)(OH) lies too close to its triplet to be sure of its spin.", "ωB97M-V": 6.27, "PBE0-D3(BJ)": 6.24, "r²SCAN-D4": 6.22, "B2GP-PLYP-D3(BJ)": 6.13, "CCSD(T)": 6.22}], "agreement": {"margin": 0.05, "all methods": {"on_each_member's_sign": {"agree": 6, "disagree": 0}, "on_each_pair's_order": {"agree": 12, "disagree": 0, "too_close_to_tell": 3}}, "PBE0-D3(BJ) against ωB97M-V": {"on_each_member's_sign": {"agree": 6, "disagree": 0}, "on_each_pair's_order": {"agree": 12, "disagree": 0, "too_close_to_tell": 3}, "mean_difference": -0.0133, "mean_absolute_difference_as_percent_of_the_mean_size": 0.5, "mean_absolute_difference_in_changes_between_members_as_percent_of_their_mean_size": 7.2}, "r²SCAN-D4 against ωB97M-V": {"on_each_member's_sign": {"agree": 6, "disagree": 0}, "on_each_pair's_order": {"agree": 12, "disagree": 0, "too_close_to_tell": 3}, "mean_difference": -0.025, "mean_absolute_difference_as_percent_of_the_mean_size": 1.0, "mean_absolute_difference_in_changes_between_members_as_percent_of_their_mean_size": 10.3}, "B2GP-PLYP-D3(BJ) against ωB97M-V": {"on_each_member's_sign": {"agree": 6, "disagree": 0}, "on_each_pair's_order": {"agree": 12, "disagree": 0, "too_close_to_tell": 3}, "mean_difference": -0.138, "mean_absolute_difference_as_percent_of_the_mean_size": 2.2, "mean_absolute_difference_in_changes_between_members_as_percent_of_their_mean_size": 11.8}, "CCSD(T) against ωB97M-V": {"on_each_member's_sign": {"agree": 5, "disagree": 0}, "on_each_pair's_order": {"agree": 7, "disagree": 0, "too_close_to_tell": 3}, "mean_difference": -0.034, "mean_absolute_difference_as_percent_of_the_mean_size": 0.7, "mean_absolute_difference_in_changes_between_members_as_percent_of_their_mean_size": 15.6}}}, {"quantity": "the adiabatic electron affinity, in eV", "methods_and_checks": ["Single points in PySCF, in a triple-zeta basis with diffuse functions (quadruple zeta for CCSD(T)), on ωB97X-D3(BJ) structures, with a shared spin–orbit shift and, unless the value is vertical, zero-point energy. A member may never have been made. Each ion has the lowest form that any start reached. Other isomers weren't searched for, and may lie lower. The check that follows covers only the members that are marked as within it. On 36 measured adiabatic electron affinities of transition metals' compounds (mostly oxides and carbonyls, with only two halides), ωB97M-V is off by a mean of 0.20 eV (9.8%), which passes the limit of 12% that was set beforehand, as do its trends."], "members": [{"member": "Nb(NtBu)H (X = H)", "note": "The doublet of Nb(NtBu)H⁻ lies too close to its quartet to be sure of its spin.", "ωB97M-V": 0.81, "PBE0-D3(BJ)": 0.78, "r²SCAN-D4": 0.78, "B2GP-PLYP-D3(BJ)": 0.64, "CCSD(T)": 0.81}, {"member": "Nb(NtBu)F (X = F)", "note": "The doublet of Nb(NtBu)F⁻ lies too close to its quartet to be sure of its spin.", "ωB97M-V": 1.2, "PBE0-D3(BJ)": 1.22, "r²SCAN-D4": 1.19, "B2GP-PLYP-D3(BJ)": 1.08, "CCSD(T)": 1.23}, {"member": "Nb(NtBu)Cl (X = Cl)", "note": "The doublet of Nb(NtBu)Cl⁻ lies too close to its quartet to be sure of its spin.", "ωB97M-V": 1.41, "PBE0-D3(BJ)": 1.44, "r²SCAN-D4": 1.42, "B2GP-PLYP-D3(BJ)": 1.31, "CCSD(T)": 1.46}, {"member": "Nb(NtBu)Br (X = Br)", "ωB97M-V": 1.48, "PBE0-D3(BJ)": 1.5, "r²SCAN-D4": 1.49, "B2GP-PLYP-D3(BJ)": 1.37, "CCSD(T)": 1.54}, {"member": "Nb(NtBu)(NEt2) (X = NEt2, diethylamido)", "note": "The methods disagree on the spin of Nb(NtBu)(NEt2)⁻: the quartet is lower in PBE0-D3(BJ) and r²SCAN-D4, by up to 0.13 eV. The relaxed Nb(NtBu)(NEt2)⁻ is taken as the doublet in every method. The singlet of Nb(NtBu)(NEt2) lies too close to its triplet to be sure of its spin. Its own record has more doubts.", "ωB97M-V": 0.8, "PBE0-D3(BJ)": 0.6, "r²SCAN-D4": 0.63, "B2GP-PLYP-D3(BJ)": 0.6}, {"member": "Nb(NtBu)(OH) (X = OH, hydroxo)", "note": "The singlet of Nb(NtBu)(OH) lies too close to its triplet to be sure of its spin. The doublet of Nb(NtBu)(OH)⁻ lies too close to its quartet to be sure of its spin.", "ωB97M-V": 0.87, "PBE0-D3(BJ)": 0.88, "r²SCAN-D4": 0.86, "B2GP-PLYP-D3(BJ)": 0.75, "CCSD(T)": 0.9}], "agreement": {"margin": 0.05, "all methods": {"on_each_member's_sign": {"agree": 6, "disagree": 0}, "on_each_pair's_order": {"agree": 14, "disagree": 0, "too_close_to_tell": 1}}, "PBE0-D3(BJ) against ωB97M-V": {"on_each_member's_sign": {"agree": 6, "disagree": 0}, "on_each_pair's_order": {"agree": 14, "disagree": 0, "too_close_to_tell": 1}, "mean_difference": -0.025, "mean_absolute_difference_as_percent_of_the_mean_size": 4.7, "mean_absolute_difference_in_changes_between_members_as_percent_of_their_mean_size": 23.7}, "r²SCAN-D4 against ωB97M-V": {"on_each_member's_sign": {"agree": 6, "disagree": 0}, "on_each_pair's_order": {"agree": 14, "disagree": 0, "too_close_to_tell": 1}, "mean_difference": -0.0333, "mean_absolute_difference_as_percent_of_the_mean_size": 3.7, "mean_absolute_difference_in_changes_between_members_as_percent_of_their_mean_size": 18.4}, "B2GP-PLYP-D3(BJ) against ωB97M-V": {"on_each_member's_sign": {"agree": 6, "disagree": 0}, "on_each_pair's_order": {"agree": 14, "disagree": 0, "too_close_to_tell": 1}, "mean_difference": -0.137, "mean_absolute_difference_as_percent_of_the_mean_size": 12.5, "mean_absolute_difference_in_changes_between_members_as_percent_of_their_mean_size": 12.3}, "CCSD(T) against ωB97M-V": {"on_each_member's_sign": {"agree": 5, "disagree": 0}, "on_each_pair's_order": {"agree": 10, "disagree": 0}, "mean_difference": 0.034, "mean_absolute_difference_as_percent_of_the_mean_size": 2.9, "mean_absolute_difference_in_changes_between_members_as_percent_of_their_mean_size": 7.4}}}, {"quantity": "the peak of the total cross section for ionisation by electrons, in Å²", "methods_and_checks": ["The binary-encounter-Bethe (BEB) model, on PySCF's Hartree–Fock orbitals with its threshold moved to DFT's ionisation energy, or on G₀W₀'s levels from ωB97X-D3(BJ). Both have core potentials beyond Ne. On 1 measured peak cross section of a transition metal's compound, BEB on Hartree–Fock's levels is off by 0.30 Å² (2.0%), but that is too few to judge."], "members": [{"member": "Nb(NtBu)H (X = H)", "BEB on Hartree–Fock's levels": 18.8, "BEB on G₀W₀'s levels": 21.6}, {"member": "Nb(NtBu)F (X = F)", "BEB on Hartree–Fock's levels": 18.2, "BEB on G₀W₀'s levels": 20.9}, {"member": "Nb(NtBu)Cl (X = Cl)", "BEB on Hartree–Fock's levels": 20.8, "BEB on G₀W₀'s levels": 23.7}, {"member": "Nb(NtBu)Br (X = Br)", "BEB on Hartree–Fock's levels": 21.7, "BEB on G₀W₀'s levels": 24.7}, {"member": "Nb(NtBu)(NEt2) (X = NEt2, diethylamido)", "note": "The singlet of Nb(NtBu)(NEt2) lies too close to its triplet to be sure of its spin.", "BEB on Hartree–Fock's levels": 30.9, "BEB on G₀W₀'s levels": 36.1}, {"member": "Nb(NtBu)(OH) (X = OH, hydroxo)", "note": "The singlet of Nb(NtBu)(OH) lies too close to its triplet to be sure of its spin.", "BEB on Hartree–Fock's levels": 19.7, "BEB on G₀W₀'s levels": 22.7}], "agreement": {"BEB on G₀W₀'s levels against BEB on Hartree–Fock's levels": {"on_each_member's_sign": {"agree": 6, "disagree": 0}, "on_each_pair's_order": {"agree": 15, "disagree": 0}, "mean_difference": 3.27, "mean_absolute_difference_as_percent_of_the_mean_size": 15.1, "mean_absolute_difference_in_changes_between_members_as_percent_of_their_mean_size": 18.0}}}, {"quantity": "the mean static electronic polarisability, in Å³", "methods_and_checks": ["ωB97M-V without its VV10 term, in PySCF, with all electrons in x2c-TZVPPall and diffuse functions. The polarisability is the electronic part alone, from the dipole in small static fields. The check that follows covers only the members that are marked as within it. On 16 measured polarisabilities (of hydrides, halides, three metallocenes and OsO4), ωB97M-V is off by a mean of 0.31 Å³ (3.6%), which passes the limit of 6% that was set beforehand, as do its trends."], "members": [{"member": "Nb(NtBu)H (X = H)", "ωB97M-V": 19.9}, {"member": "Nb(NtBu)F (X = F)", "ωB97M-V": 18.3}, {"member": "Nb(NtBu)Cl (X = Cl)", "ωB97M-V": 20.2}, {"member": "Nb(NtBu)Br (X = Br)", "ωB97M-V": 21.3}, {"member": "Nb(NtBu)(NEt2) (X = NEt2, diethylamido)", "note": "The singlet of Nb(NtBu)(NEt2) lies too close to its triplet to be sure of its spin.", "ωB97M-V": 28.1}, {"member": "Nb(NtBu)(OH) (X = OH, hydroxo)", "note": "The singlet of Nb(NtBu)(OH) lies too close to its triplet to be sure of its spin.", "ωB97M-V": 19.3}]}]}